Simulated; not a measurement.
{"formula": "Zr3AuC2", "space_group": "P6_3/mmc", "property": "relaxed structure and formation energy", "method": {"name": "r²SCAN", "program": "dft", "known_error": "On alloys and other crystals with few anions or none in our tests, it missed measured formation enthalpies by 0.05 eV per atom and volumes by 1.5% on average. Its competing phases and elements may have used any of our builds. Put on one zero, their energies agreed within 0.13 meV per atom in nine of ten, but about one magnetic run in fifty ended in another state."}, "notes": ["A learned potential took the relaxation's first steps, and DFT finished it. No distortion of lower symmetry was looked for, except any that an order of spins or orbitals brings, so the crystal may be unstable against one.", "The values with spin–orbit coupling rest on a further run, with no atom moved and the spins started along c. All the others leave it out.", "The hull is built from a list of measured and predicted phases of these elements, in the same method. Most of those were relaxed by a learned potential and then loosely by DFT, which in a few left the potential's cell as it was.", "In our tests the cohesive energies of 22 transition metals missed by 0.4 eV per atom on average, and a compound carries its elements' errors in proportion.", "The states at the Fermi level are averaged over about 0.1 eV.", "A label such as Zr1 counts that element's sites, in the structure's order.", "The formation energy is relative to ω-Zr (lower in r²SCAN than its usual form), fcc Au and graphite.", "Our list of phases has no other structure of this formula, so none was compared."], "caution": "Some of these results are doubtful; see the notes after them.", "structure": {"cell": {"a": 3.357, "c": 19.318}, "sites": [["Zr", "2a", 0, 0, 0], ["Zr", "4f", "1/3", "2/3", 0.135], ["Au", "2b", 0, 0, 0.25], ["C", "4f", "1/3", "2/3", 0.5729]], "relaxed_in": "r²SCAN", "before_relaxation": {"source": "a calculated one from the Open Quantum Materials Database", "space_group": "P6_3/mmc", "cell": {"a": 3.356, "c": 19.53}, "sites": [["Zr", "2a", 0, 0, 0], ["Zr", "4f", "1/3", "2/3", 0.1343], ["Au", "2b", 0, 0, 0.25], ["C", "4f", "1/3", "2/3", 0.5723]]}}, "values": {"formation_energy_eV_per_atom": -0.87, "energy_above_hull_meV_per_atom": 19, "cohesive_energy_eV_per_atom": 6.82, "band_gap_eV": 0.0, "states_at_fermi_level_per_eV_per_atom": 0.52, "unenhanced_sommerfeld_coefficient_mJ_per_K2_per_mol_of_atoms": 1.22, "density_g_per_cm3": 8.71, "volume_Å3_per_atom": 15.72, "magnetic_order": "ferromagnetic", "kind_of_order_is_decided_in_this_method": false, "net_moment_μB_per_formula_unit": 0.6, "formation_energy_with_spin_orbit_eV_per_atom": -0.879, "band_gap_with_spin_orbit_eV": 0.0, "states_at_fermi_level_with_spin_orbit_per_eV_per_atom": 0.58, "dimensions_of_bonding": 3, "is_polar": false, "nearest_neighbours_Å": {"Zr–C": 2.28, "Zr–Au": 2.95}, "neighbours": {"Zr1": "6 C at 2.40 Å and 12 Zr (6 at 3.25 and 6 at 3.36 Å) [ZrC₆ octahedron]", "Zr2": "3 C at 2.28 Å, 3 Au at 2.95 Å and 9 Zr (3 at 3.25 and 6 at 3.36 Å)", "Au": "6 Zr at 2.95 Å and 6 Au at 3.36 Å [anticuboctahedron]", "C": "6 Zr (3 at 2.28 and 3 at 2.40 Å) [CZr₆ octahedron, angles 88 to 95°]"}, "lowest_mixture_of_other_formulas": [{"formula": "Zr2AuC", "space_group": "Cmcm", "share_of_atoms": 0.667, "formation_energy_eV_per_atom": -0.834, "structure_is_from": "OQMD"}, {"formula": "ZrC", "space_group": "Fm-3m", "share_of_atoms": 0.333, "formation_energy_eV_per_atom": -1.003, "structure_is_from": "the Materials Project"}], "energy_above_that_mixture_meV_per_atom": 19}, "notes_on_the_results": {"notes": ["Through its 6 C, Zr1 shares edges with 12 Zr, and corners with 6 Zr (Zr–C–Zr 176°). Through its 3 C, Zr2 shares edges with 3 Zr, and corners with 9 Zr (Zr–C–Zr 95 to 176°). That count leaves out Au.", "The magnetic order is undecided, since the lowest states are too close to rank with confidence. DFT often gives a metal weak moments that the real one lacks, so this one's may not be real."]}, "run_times": {"relaxation_and_ground_state": ["The learned potential PET-MAD, first guess at the structure, which DFT may not use (12 atoms): 10 s on 4 vCPUs (AMD EPYC).", "r²SCAN single point, 9 runs (12 atoms): from 8 s (242 k-points, light settings) to 38 s (242 k-points, spin-polarised, light settings) on 4 vCPUs (AMD EPYC), summing to 3.0 min.", "r²SCAN single point, 3 runs (spin-polarised): from 12 s (12 atoms, 675 k-points) to 53 s (24 atoms, 108 k-points, light settings) on 16 vCPUs (AMD EPYC), summing to 1.8 min.", "r²SCAN relaxation, 4 runs (12 atoms): from 9 s (242 k-points, 4 steps) to 21 s (675 k-points, spin-polarised, 4 steps) on 16 vCPUs (AMD EPYC), summing to 57 s.", "r²SCAN single point with band energies (12 atoms, 675 k-points, bands at 138 k-points, spin-polarised): 23 s on 16 vCPUs (AMD EPYC).", "r²SCAN single point with density of states (12 atoms, 162 k-points, 1,296-point k-mesh for the density of states, spin-polarised): 15 s on 16 vCPUs (AMD EPYC).", "r²SCAN+SOC single point with density of states (12 atoms, 162 k-points, 1,296-point k-mesh for the density of states): 39 s on 16 vCPUs (AMD EPYC).", "Together these used 76 vCPU-minutes."]}}